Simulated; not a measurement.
{"formula": "GaPSe2S2", "space_group": "P1", "property": "electric field gradients and quadrupole couplings", "method": {"name": "r²SCAN+rVV10", "program": "dft", "known_error": "In our tests on 74 crystals, 83 quadrupole couplings of various elements lay typically 10% from the measured ones, and within 25% four times in five, though small ones can be far off."}, "notes": ["The gradients are for atoms at rest. Vzz is the tensor's principal value of largest size. A coupling is the size of eQVzz/h, for the isotope's tabulated quadrupole moment Q (Stone, IAEA, INDC(NDS)-0833, 2021). A site's number counts its element's sites in the structure's order.", "The remaining notes are on the crystal's structure and ground state.", "The gap in r²SCAN+rVV10 is typically 20 to 30% too narrow, by our tests."], "caution": "Some of these results are doubtful; see the notes after them.", "structure": {"cell": {"a": 5.628, "b": 5.631, "c": 5.941, "alpha": 117, "beta": 117.19, "gamma": 90.33}, "sites": [["Ga", "1a", 0, 0, 0], ["P", "1a", 0.2349, 0.7563, 0.4998], ["Se", "1a", 0.3641, 0.4119, 0.2489], ["Se", "1a", 0.5903, 0.123, 0.7521], ["S", "1a", 0.1395, 0.6455, 0.7394], ["S", "1a", 0.897, 0.8554, 0.2585]], "relaxed_in": "r²SCAN+rVV10", "starting_structure": "a calculated one from the Open Quantum Materials Database"}, "values": {"sites": {"Ga": {"Vzz_1e21_V_per_m2": 2.47, "asymmetry": 0.04, "Vzz_axis": "at 58° to its shortest bond (to S)", "isotope": "69Ga", "quadrupole_coupling_size_MHz": 10.2, "highest_NQR_line_MHz": 5.1}, "P": {"Vzz_1e21_V_per_m2": 0.4, "asymmetry": 0.7}, "Se1": {"Vzz_1e21_V_per_m2": 41.9, "asymmetry": 0.96}, "Se2": {"Vzz_1e21_V_per_m2": 41.1, "asymmetry": 0.91}, "S1": {"Vzz_1e21_V_per_m2": 17.5, "asymmetry": 0.87, "isotope": "33S", "quadrupole_coupling_size_MHz": 29.4, "highest_NQR_line_MHz": 16.5}, "S2": {"Vzz_1e21_V_per_m2": 17.4, "asymmetry": 0.84, "isotope": "33S", "quadrupole_coupling_size_MHz": 29.3, "highest_NQR_line_MHz": 16.2}}}, "ground_state": {"method": "r²SCAN+rVV10", "program": "dft", "energy_above_hull_meV_per_atom": 2, "magnetic_order": "none"}, "notes_on_the_results": {"notes": ["By Löwdin's projections, Ga's p orbital along the axis of Vzz holds 0.56 electrons, and the two across it 0.58 each on average. These counts move charge from anions to cations, so they compare only between sites with like neighbours, and to about 0.03 electron. In our tests an imbalance of under 0.2 electron followed the gradient poorly.", "Where the asymmetry is near 1, Vzz's sign and axis say little."]}, "run_times": {"this_property": ["r²SCAN+rVV10 single point with electric field gradients (6 atoms, 294 k-points): 10 s on 16 vCPUs (AMD EPYC).", "r²SCAN+rVV10 single point (6 atoms, 294 k-points): 13 s on 16 vCPUs (AMD EPYC).", "Together these used 6.1 vCPU-minutes."]}}